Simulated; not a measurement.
{"title": "A matched pair for the selective deposition of Ru: Ru(EtCp)₂, with Hacac as the inhibitor, on Cu(111) and on SiOCH", "precursor": "Ru(EtCp)₂ [bis(ethylcyclopentadienyl)ruthenium]", "inhibitor": "Hacac [acetylacetone (enol)]", "co-reactant": "H₂ [hydrogen]", "series": ["Selective deposition: Ru(EtCp)₂ [bis(ethylcyclopentadienyl)ruthenium], after Hacac [acetylacetone (enol)], on two surfaces. The first is each member in turn, and the second is methylated amorphous SiO₂ (a model of SiOCH), with 2.8 Si–CH₃ and 1.4 OH per nm²", "Selective deposition: each precursor, after Hacac [acetylacetone (enol)], on two surfaces. The first is bare Cu(111), and the second is methylated amorphous SiO₂ (a model of SiOCH), with 2.8 Si–CH₃ and 1.4 OH per nm²", "Selective deposition: Ru(EtCp)₂ [bis(ethylcyclopentadienyl)ruthenium], after each inhibitor, on two surfaces. The first is bare Cu(111), and the second is methylated amorphous SiO₂ (a model of SiOCH), with 2.8 Si–CH₃ and 1.4 OH per nm²"], "method": "Plane-wave PAW DFT, on periodic slabs. Learned potentials quenched any glass and proposed the poses and paths, and r²SCAN+rVV10 refined the lowest, so it gives the structures, bond lengths and charges. The other functionals' energies are single points on those structures, with hybrids only where the slab has a gap. A lower pose or path may exist, and only a few sorts of first reaction were searched. On a layer those were up to three sorts at what is left of the surface, and one attack on the inhibitor.", "known_errors": "Such calculations failed our test of whether they predict a measured selectivity. A kinetic rule, which we fixed beforehand, turned their energies into a call of growth on one surface, on the other, or with no selectivity. It was right for 22 of 50 published cases (44%), where always saying “no selectivity” is right for 25. Of the 25 selective cases it got 6 and had 3 backwards, and it called 9 of the other 25 selective. Where all the functionals agreed it was right for 19 of 38. On 24 further cases it got 11, as does that same guess. This tests the slabs, the energies and that rule together, and says nothing of any one energy's accuracy. The simpler comparisons of rates that are given here weren't tested themselves, and neither they nor the methods' agreement should be read as a forecast of whether or where a film grows. Each surface is one small, ideal patch, which is taken to stay as it is. A rate is that of the most reactive site that was found, however scarce, so a face with few such sites can seem as reactive as one with many. Steps, grain boundaries, dirt, later reactions, the precursor's decomposition in the gas and the growth of nuclei are left out, so a ratio of first steps' rates isn't a film's selectivity. This method's transition states missed our check against measurements: r²SCAN+rVV10 put 18 of 19, mostly of small molecules on silicon and metals, lower against the gas than experiments do, and was off by 0.38 eV on average (76% of their mean size, or 3.7 decades in a rate at 250 °C), and rev-vdW-DF2 by 0.30 eV (59%). A second check judged r²SCAN+rVV10's mean errors by pass marks that we fixed beforehand. Its measurements are mostly of small molecules, and its desorptions mostly of weakly bound ones, near 200 K. The 55 free-energy barriers to desorption from metals were 22% off, mostly too high, which passes, but is no better than guessing one value for all (rev-vdW-DF2 was 30% off, mostly too low, and misses). Without Au and Ag r²SCAN+rVV10's error is 32%, which would miss. The 31 on bare oxides and graphite were 18% off, which passes (rev-vdW-DF2 was 29% off, and misses). The 20 prefactors of desorption were 1.5 decades off, mostly too high, which only just passes, but is no better than guessing one value for all. The 16 free-energy barriers to a first reaction on metals were 26% off, mostly too low, which misses (rev-vdW-DF2 was 26% off, mostly too low, and misses). The 14 free-energy barriers to a layer's decomposition on metals were 51% off, mostly too high, which misses, and is no better than guessing one value for all (rev-vdW-DF2 was 50% off, and misses). The worst was four times too high, in a perfect layer that left its fragments no free site, and 3 more layers gave no value. The 10 chances that a precursor reacts at a collision were 4.2 decades off, too high in 8, which misses, and is no better than guessing one value for all (rev-vdW-DF2 was 4.0 decades off, too high in 8, and misses). About half of those references are our estimates from the dose that saturates a face, whereas the calculation is for its best site. The 12 chances that H₂ or CH₄ reacts at a collision with a metal were 1.6 decades off, too high in 12, which passes (rev-vdW-DF2 was 1.0 decades off, too high in 10, and passes). The 43 full layers' densities were 27% off, which misses. On metals the outcome was right for 42 of 43 molecules that react on heating, and 18 of 27 that leave whole, which misses. Another 5 of its slowest cases hadn't ended. No rate was checked for a precursor of Mo, Ru or Hf, on a native oxide, or for any precursor on a layer. The SiOCH slab may not be in its lowest form. ", "definitions": "Energies are electronic ones, in eV, with no zero-point term. A binding energy, a top and a reaction energy count from the surface and the molecule apart, and are negative where they lie lower. A reaction's top is its highest saddle, or what stands in for one, and its products may lie higher still. Its barrier is that top above the whole molecule's bound state, as it's given. No barrier was searched between that state and the gas or a path's start, so the desorption barrier is taken as the binding's size. A reaction's values are those of the site where its path was followed, and its product may lie lower at another. A table of the fastest reaction's rates takes each method's own fastest at each temperature. But on a layer each reaction's way in from the gas was followed too, and gives the top where it's the harder step. A layer's loss counts from the intact layer, with any co-reactant apart. It's that of one of the better-held molecules, so a weaker one may go sooner, and the last ones later. A method that has no value for it is given r²SCAN+rVV10's in the fates. Those and the uptakes are a freshly dosed layer's, before any co-reactant. A star marks what is bound to the surface, and ·H a molecule or ligand that has taken up a hydrogen.", "rates": {"about": "Rates are by transition-state theory, from each named method's energies on r²SCAN+rVV10's structures, with a value for each temperature. The spread is the range of the methods' logarithms. rev-vdW-DF2 and optB88-vdW are close kin, so their agreement shows little. Gases are ideal, with their translation, rigid rotation, symmetry number and spin. Calculated vibrations are r²SCAN+rVV10's harmonic ones, of the whole molecule and of the surface's light atoms that it engages. A small imaginary one counts as real, and any under 50 cm⁻¹ is raised to that. Estimated vibrations come from a rule of ours, which turns a gas's rigid motions into soft vibrations and is fitted to calculated ones, so their prefactors are only typical ones. On 919 calculated states, most of them outside that fit, it misses the free energy's thermal part by 12% on average (about 13-fold in a rate at 280 °C), and by far more with bulky ligands, so it's shifted to match a like calculated state where there is one. For a bulky precursor that is bonded or reacting on an insulator's layer, that shift instead comes from fits of ours to how tightly its structure is held, made on about 4,000 calculated states. With each face left out in turn, they miss those states' thermal part by 5% on average (about threefold in a rate at 250 °C). They're less sure in the most crowded states, and at a top that is no saddle. On a conductor's layer the same fits are used, and are less sure, since they were made on insulators. They're corrected there by half of their mean miss on the clean face, for that precursor or else for others. Every site is taken to cover 0.2 nm², to match the calculated one, to ignore its neighbours and to trap each molecule that strikes it while it's empty. Desorption follows from that by detailed balance. “At once” marks a constant over kT/h, about 10¹³ s⁻¹, where this theory fails and no spread is given. A reaction's rate is how fast an unreacted site is converted for good, if that were its only reaction. A product can fall back until its by-product leaves, or until a further step uses it up, which is assumed to take a second. Only the time that a site spends unreacted is counted, so a rate can exceed that step's. A layer's group that leaves as a molecule counts as lost only once it's in the gas. An H atom that splits off an arriving molecule on a metal is assumed not to return. The rate includes the wait for a molecule, so it can't exceed the collisions, and methods that all reach that limit may still differ on the barrier. Tunnelling, other conformers and a weakly bound molecule's free gliding are left out, so the spread isn't the whole error. These are single steps on an ideal face, and not rates of growth.", "celsius": [150, 250, 350], "pressures_Pa": {"precursor": 10, "inhibitor": 100, "co-reactant": 100}}, "surfaces": {"Cu(111)": {"is": "bare Cu(111)", "work_function_eV": {"r²SCAN+rVV10": 4.93}}, "SiOCH": {"is": "methylated amorphous SiO₂ (a model of SiOCH), with 2.8 Si–CH₃ and 1.4 OH per nm²", "note": "This is one patch of 1.5 nm² of one glass, whose sites differ from each other and from other patches'. It has strained small rings, and hollows about 5 Å deep. Its methyls are all on top, where a real low-k film also has them inside, and often pores.", "slab's_band_edges_from_the_vacuum_eV": {"r²SCAN+rVV10": {"highest_filled": -7.73, "lowest_empty": -1.43}, "HSE06-D3(BJ)": {"highest_filled": -8.57, "lowest_empty": -1.24}}}}, "precursor_on_the_clean_surfaces": {"Cu(111)": {"cell": "0.88 nm², 64 atoms before the gas, 4×4 k-points and 510 eV", "whole_molecule": {"held_by": "no bond or hydrogen bond, going by distances", "shortest_distances_Å": {"its H to the face's Cu": 2.29}, "bader_charge_of_the_bound_molecule_e": -0.06, "binding_energy_eV": {"r²SCAN+rVV10": -1.11, "rev-vdW-DF2": -0.88, "optB88-vdW": -1.16, "spread": "0.28 eV (25%)"}, "vibrations": "calculated", "desorption": {"log10_prefactor_per_second_at_250_C": 16.8, "log10_rate_constant_per_second": {"r²SCAN+rVV10": [4.1, 6.6, 8.2], "rev-vdW-DF2": [6.8, 8.8, 10.0], "optB88-vdW": [3.6, 6.1, 7.8], "spread": [3.2, 2.7, 2.2]}}}, "fastest_reaction_by_r²SCAN+rVV10_at_250_C": {"equation": "Ru(EtCp)₂ → C₁₄H₁₇Ru* + H*, by C–H scission", "doubts": ["Some of these results are doubtful; see the notes after them."], "sort": "scission of one of its C–H bonds", "lengths_at_its_top_Å": {"C–H, parting": 1.61}, "bader_charge_of_the_gas's_atoms_at_its_end_e": -0.65, "barrier_eV": {"r²SCAN+rVV10": 1.07, "rev-vdW-DF2": 1.22, "optB88-vdW": 1.33, "spread": "0.26 eV (24%)"}, "top_eV": {"r²SCAN+rVV10": -0.04, "rev-vdW-DF2": 0.34, "optB88-vdW": 0.17, "spread": "0.38 eV"}, "reaction_energy_eV": {"r²SCAN+rVV10": -1.02, "rev-vdW-DF2": -0.47, "optB88-vdW": -0.62, "spread": "0.55 eV (54%)"}, "vibrations": "calculated and estimated", "log10_prefactor_per_second_at_250_C": 12.4, "notes_on_the_results": {"doubts": ["By r²SCAN+rVV10 at 250 °C its H could return within a second, so its rate holds only if that H is carried off.", "On its path the molecule comes near its periodic image, so the values include that contact."]}}, "log10_rate_of_the_fastest_reaction_per_site_per_second": {"r²SCAN+rVV10": [1.4, 1.3, 1.0], "rev-vdW-DF2": [-2.8, -2.4, -2.1], "optB88-vdW": [-1.5, -0.8, -0.7], "spread": [4.2, 3.7, 3.1]}, "other_reactions": [{"equation": "Ru(EtCp)₂ → Ru(EtCp)* + EtCp*", "doubts": ["Its top is the highest structure on the lowest way through all that DFT's search calculated, and may be no true saddle.", "Some of these results are doubtful; see the notes after them."], "r²SCAN+rVV10": {"top_eV": 0.21, "reaction_energy_eV": -0.8}, "notes_on_the_results": {"doubts": ["At 250 °C its product mostly falls back.", "On its path the molecule comes near its periodic image, so the values include that contact."]}}]}, "SiOCH": {"cell": "1.45 nm², 109 atoms before the gas, 1×1 k-points and 540 eV", "whole_molecule": {"held_by": "no bond or hydrogen bond, going by distances", "shortest_distances_Å": {"its C to the face's H": 2.1}, "bader_charge_of_the_bound_molecule_e": 0.03, "binding_energy_eV": {"r²SCAN+rVV10": -0.84, "rev-vdW-DF2": -0.77, "optB88-vdW": -1.1, "HSE06-D3(BJ)": -0.97, "ωB97M-V": -0.9, "spread": "0.33 eV (39%)"}, "vibrations": "calculated", "desorption": {"log10_prefactor_per_second_at_250_C": 17.3, "log10_rate_constant_per_second": {"r²SCAN+rVV10": [8.6, 10.3, 11.4], "rev-vdW-DF2": [9.3, 10.9, 11.9], "optB88-vdW": [5.5, 7.8, 9.3], "HSE06-D3(BJ)": [7.0, 9.0, 10.3], "ωB97M-V": [7.8, 9.6, 10.8], "spread": [3.8, 3.1, 2.6]}}}, "fastest_reaction_by_r²SCAN+rVV10_at_250_C": {"equation": "O–H* + Ru(EtCp)₂ → O–Ru(EtCp)* + EtCpH", "doubts": ["Some of these results are doubtful; see the notes after them."], "sort": "exchange of its EtCp with the face's O–H", "lengths_at_its_top_Å": {"O–H, parting": 1.24, "H–C, forming": 1.35, "Ru–O, forming": 2.17}, "barrier_eV": {"r²SCAN+rVV10": 2.02, "rev-vdW-DF2": 1.98, "optB88-vdW": 1.91, "HSE06-D3(BJ)": 2.21, "ωB97M-V": 2.35, "spread": "0.44 eV (22%)"}, "top_eV": {"r²SCAN+rVV10": 1.18, "rev-vdW-DF2": 1.2, "optB88-vdW": 0.81, "HSE06-D3(BJ)": 1.24, "ωB97M-V": 1.44, "spread": "0.63 eV (53%)"}, "reaction_energy_with_the_by_product_in_the_gas_eV": {"r²SCAN+rVV10": 1.98, "rev-vdW-DF2": 1.89, "optB88-vdW": 1.57, "HSE06-D3(BJ)": 1.96, "ωB97M-V": 2.02, "spread": "0.45 eV (23%)"}, "desorption_barrier_of_the_by_product_eV": {"r²SCAN+rVV10": 1.73, "rev-vdW-DF2": 1.62, "optB88-vdW": 1.71, "HSE06-D3(BJ)": 1.57, "ωB97M-V": 1.57, "spread": "0.16 eV (9%)"}, "vibrations": "calculated", "log10_prefactor_per_second_at_250_C": 12.2, "notes_on_the_results": {"doubts": ["A stretch of its way has no located saddle, and a higher one may lie there."]}}, "log10_rate_of_the_fastest_reaction_per_site_per_second": {"r²SCAN+rVV10": [-18.6, -14.5, -11.5], "rev-vdW-DF2": [-17.8, -13.6, -10.9], "optB88-vdW": [-13.9, -10.6, -8.3], "HSE06-D3(BJ)": [-18.7, -14.3, -11.4], "ωB97M-V": [-19.5, -15.1, -12.5], "spread": [5.6, 4.5, 4.2]}}}, "inhibitor_on_the_clean_surfaces": {"Cu(111)": {"cell": "0.88 nm², 64 atoms before the gas, 4×4 k-points and 540 eV", "whole_molecule": {"held_by": "no bond or hydrogen bond, going by distances", "shortest_distances_Å": {"its O to the face's Cu": 2.33}, "bader_charge_of_the_bound_molecule_e": -0.06, "binding_energy_eV": {"r²SCAN+rVV10": -0.81, "rev-vdW-DF2": -0.54, "optB88-vdW": -0.69, "spread": "0.27 eV (33%)"}, "vibrations": "calculated", "desorption": {"log10_prefactor_per_second_at_250_C": 16.5, "log10_rate_constant_per_second": {"r²SCAN+rVV10": [7.9, 9.5, 10.6], "rev-vdW-DF2": [11.1, 12.2, 12.8], "optB88-vdW": [9.3, 10.7, 11.6], "spread": [3.2, 2.7, 2.2]}}}, "fastest_reaction_by_r²SCAN+rVV10_at_250_C": {"equation": "Hacac → acac* + H*, by O–H scission", "doubts": ["Some of these results are doubtful; see the notes after them."], "sort": "scission of its O–H bond", "lengths_at_its_top_Å": {"O–H, parting": 1.39}, "bader_charge_of_the_gas's_atoms_at_its_end_e": -1.04, "barrier_eV": {"r²SCAN+rVV10": 1.0, "rev-vdW-DF2": 1.08, "optB88-vdW": 1.11, "spread": "0.11 eV (11%)"}, "top_eV": {"r²SCAN+rVV10": 0.19, "rev-vdW-DF2": 0.54, "optB88-vdW": 0.42, "spread": "0.35 eV (184%)"}, "reaction_energy_eV": {"r²SCAN+rVV10": -1.01, "rev-vdW-DF2": -0.4, "optB88-vdW": -0.54, "spread": "0.61 eV (60%)"}, "vibrations": "calculated", "log10_prefactor_per_second_at_250_C": 12.7, "notes_on_the_results": {"doubts": ["By r²SCAN+rVV10 at 250 °C its H could return within a second, so its rate holds only if that H is carried off.", "Its reaction energy is that of a lower form of the product, to which no way was calculated."]}}, "log10_rate_of_the_fastest_reaction_per_site_per_second": {"r²SCAN+rVV10": [0.5, 0.6, 0.8], "rev-vdW-DF2": [-3.7, -2.8, -2.1], "optB88-vdW": [-2.2, -1.6, -1.1], "spread": [4.2, 3.4, 2.9]}, "other_reactions": [{"equation": "Hacac → C₅H₇O₂* + H*, by C–H scission", "r²SCAN+rVV10": {"top_eV": 0.07, "reaction_energy_eV": -0.78}}]}, "SiOCH": {"cell": "1.45 nm², 109 atoms before the gas, 1×1 k-points and 540 eV", "whole_molecule": {"held_by": "1 hydrogen bond between its O and the face's H", "shortest_distances_Å": {"its O to the face's H": 1.67}, "bader_charge_of_the_bound_molecule_e": 0.04, "binding_energy_eV": {"r²SCAN+rVV10": -0.84, "rev-vdW-DF2": -0.79, "optB88-vdW": -1.01, "HSE06-D3(BJ)": -0.89, "ωB97M-V": -0.87, "spread": "0.22 eV (26%)"}, "vibrations": "calculated", "desorption": {"log10_prefactor_per_second_at_250_C": 17.5, "log10_rate_constant_per_second": {"r²SCAN+rVV10": [8.8, 10.5, 11.6], "rev-vdW-DF2": [9.4, 11.0, 12.0], "optB88-vdW": [6.8, 8.9, 10.3], "HSE06-D3(BJ)": [8.2, 10.0, 11.2], "ωB97M-V": [8.5, 10.2, 11.4], "spread": [2.6, 2.1, 1.7]}}}, "fastest_reaction_by_r²SCAN+rVV10_at_250_C": {"equation": "OH* + Hacac → acac* + H₂O", "doubts": ["Its top is the highest structure on the lowest way through all that DFT's search calculated, and may be no true saddle.", "Some of these results are doubtful; see the notes after them."], "sort": "condensation of its O–H with the face's O–H group", "lengths_at_its_top_Å": {"O–H, parting": 2.33, "Si–O, parting": 2.37, "H–O, forming": 0.98, "Si–O, forming": 1.65}, "barrier_eV": {"r²SCAN+rVV10": 1.14, "rev-vdW-DF2": 1.24, "optB88-vdW": 1.19, "HSE06-D3(BJ)": 1.22, "ωB97M-V": 1.07, "spread": "0.17 eV (15%)"}, "top_eV": {"r²SCAN+rVV10": 0.29, "rev-vdW-DF2": 0.45, "optB88-vdW": 0.18, "HSE06-D3(BJ)": 0.33, "ωB97M-V": 0.2, "spread": "0.27 eV (93%)"}, "reaction_energy_with_the_by_product_in_the_gas_eV": {"r²SCAN+rVV10": 0.31, "rev-vdW-DF2": 0.36, "optB88-vdW": 0.1, "HSE06-D3(BJ)": 0.22, "ωB97M-V": 0.09, "spread": "0.27 eV (87%)"}, "the_same_with_the_product_settled_to_a_lower_form_which_the_rates_do_not_use_eV": {"r²SCAN+rVV10": 0.0, "rev-vdW-DF2": 0.05, "optB88-vdW": -0.13, "HSE06-D3(BJ)": -0.03, "ωB97M-V": -0.12, "spread": "0.18 eV"}, "desorption_barrier_of_the_by_product_eV": {"r²SCAN+rVV10": 0.28, "rev-vdW-DF2": 0.21, "optB88-vdW": 0.26, "HSE06-D3(BJ)": 0.23, "ωB97M-V": 0.26, "spread": "0.07 eV (25%)"}, "vibrations": "calculated", "log10_prefactor_per_second_at_250_C": 11.7, "notes_on_the_results": {"doubts": ["An approximate top stands in for its transition state, so its rate is rough."]}}, "log10_rate_of_the_fastest_reaction_per_site_per_second": {"r²SCAN+rVV10": [-5.6, -4.7, -4.0], "rev-vdW-DF2": [-7.5, -6.2, -5.3], "optB88-vdW": [-4.3, -3.6, -3.1], "HSE06-D3(BJ)": [-6.1, -5.0, -4.3], "ωB97M-V": [-4.4, -3.7, -3.2], "spread": [3.2, 2.6, 2.2]}, "other_reactions": [{"equation": "Hacac → acac* + H*, by O–H scission, opening one of the face's Si–O bonds", "r²SCAN+rVV10": {"top_eV": 0.83, "reaction_energy_eV": -1.02}, "notes_on_the_results": {"doubts": ["A path with a saddle 0.10 eV lower was passed over, for its poorer product or its other stages."]}}]}}, "inhibitor_layers": {"Cu(111)": {"form": "a layer of C₅H₇O₂ from Hacac, held by O–Cu bonds (Hacac → C₅H₇O₂* + ½ H₂)", "molecules_in_the_cell": 4, "molecules_per_nm2": 2.7, "height_Å": 4.5, "bonds_to_the_face": {"O–Cu": {"for_each_molecule": 3.8, "mean_Å": 2.13}}, "share_of_the_face_hidden_from_above": 0.86, "widest_opening_from_above_Å": 1.4, "widest_opening_with_one_missing_Å": 4.9, "energy_of_adding_the_first_eV": {"r²SCAN+rVV10": -0.77, "rev-vdW-DF2": -0.24, "optB88-vdW": -0.4, "spread": "0.53 eV (69%)"}, "loss_by_H₂": {"equation": "C₅H₇O₂* + H₂ → Hacac + H*", "top_eV": {"r²SCAN+rVV10": 0.47, "rev-vdW-DF2": 0.52, "optB88-vdW": 0.58, "spread": "0.11 eV (23%)"}, "reaction_energy_with_the_by_product_in_the_gas_eV": {"r²SCAN+rVV10": 0.6, "optB88-vdW": 0.67}, "vibrations": "calculated", "log10_rate_per_molecule_per_second": {"r²SCAN+rVV10": [-2.1, -1.0, -0.3], "rev-vdW-DF2": [-2.7, -1.5, -0.7], "optB88-vdW": [-3.4, -2.1, -1.2], "spread": [1.3, 1.1, 0.9]}, "notes_on_the_results": {"doubts": ["This is of H₂'s binding. No bound state of the whole molecule was found."]}}}, "SiOCH": {"form": "a layer of C₅H₇O₂ from Hacac, held by O–Si bonds, in place of some of the face's OH (Hacac + OH* → C₅H₇O₂* + H₂O)", "doubts": ["Some of these results are doubtful; see the notes after them."], "molecules_in_the_cell": 1, "molecules_per_nm2": 0.7, "height_Å": 2.1, "bonds_to_the_face": {"O–Si": {"for_each_molecule": 2.0, "mean_Å": 1.8}}, "share_of_the_face_hidden_from_above": 0.25, "widest_opening_from_above_Å": 8.6, "face's_protons_left_in_the_cell": {"O–H": 1}, "energy_of_adding_the_first_eV": {"r²SCAN+rVV10": 0.0, "rev-vdW-DF2": 0.04, "optB88-vdW": -0.14, "HSE06-D3(BJ)": -0.03, "ωB97M-V": -0.12, "spread": "0.18 eV"}, "notes_on_the_results": {"doubts": ["By r²SCAN+rVV10 this form wouldn't be taken up in 100 s at 100 Pa and then stay for a second, between 100 and 300 °C, so the layer may not form.", "The layer that we call full hides 25% of the face, not counting the face's own groups, and has an opening 8.6 Å wide. Molecules in another form might fill that."]}}}, "precursor_on_a_full_layer": {"Cu(111)": {"cell": "1.48 nm², with 164 atoms in the slab and its layer, 2×2 k-points and a cutoff of 540 eV", "not_searched": ["The products of scission of its Ru–EtCp bond didn't keep their bonds as DFT relaxed them.", "The products of an attack at the O that anchors the inhibitor, with a ligand going to the face's Cu didn't keep their bonds as DFT relaxed them."], "whole_molecule": {"held_by": "no bond or hydrogen bond, going by distances", "shortest_distances_Å": {"its Ru to an inhibitor's H": 3.04}, "height_of_its_Ru_above_the_undisturbed_layer's_highest_heavy_atom_Å": 3.3, "bader_charge_of_the_bound_molecule_e": 0.0, "binding_energy_eV": {"r²SCAN+rVV10": -0.71, "rev-vdW-DF2": -0.61, "optB88-vdW": -0.89, "spread": "0.28 eV (39%)"}, "vibrations": "estimated", "desorption": {"log10_prefactor_per_second_at_250_C": 18.2, "log10_rate_constant_per_second": {"r²SCAN+rVV10": [11.1, 12.5, "at once"], "rev-vdW-DF2": [12.3, "at once", "at once"], "optB88-vdW": [8.9, 10.7, 11.9], "spread": [3.4, null, null]}}}, "fastest_reaction_by_r²SCAN+rVV10_at_250_C": {"equation": "Ru(EtCp)₂ → C₁₄H₁₇Ru* + H*, by C–H scission", "doubts": ["Some of these results are doubtful; see the notes after them."], "sort": "scission of one of its C–H bonds", "lengths_at_its_top_Å": {"C–H, parting": 1.67}, "barrier_eV": {"r²SCAN+rVV10": 1.72, "rev-vdW-DF2": 1.99, "optB88-vdW": 2.02, "spread": "0.30 eV (17%)"}, "top_eV": {"r²SCAN+rVV10": 1.01, "rev-vdW-DF2": 1.38, "optB88-vdW": 1.13, "spread": "0.37 eV (37%)"}, "reaction_energy_eV": {"r²SCAN+rVV10": 0.35, "rev-vdW-DF2": 0.85, "optB88-vdW": 0.62, "spread": "0.50 eV (143%)"}, "vibrations": "estimated", "log10_prefactor_per_second_at_250_C": 12.9, "notes_on_the_results": {"doubts": ["By r²SCAN+rVV10 at 250 °C its H could return within a second, so its rate holds only if that H is carried off.", "Its saddle wasn't followed down to the reactants and the products.", "The search moved inhibitors by up to 3.5 Å across the face, and the energies include that. No barrier to those moves was calculated, so the layer may block more than this shows."]}}, "log10_rate_of_the_fastest_reaction_per_site_per_second": {"r²SCAN+rVV10": [-12.4, -10.3, -8.8], "rev-vdW-DF2": [-16.8, -13.9, -11.9], "optB88-vdW": [-13.8, -11.5, -9.8], "spread": [4.4, 3.6, 3.1]}}, "SiOCH": "It wasn't calculated, since this layer isn't shown to stay at any of these temperatures, by any of the methods."}, "precursor_on_a_layer_with_one_molecule_missing": {"Cu(111)": {"cell": "1.48 nm², with 150 atoms in the slab and its layer, 2×2 k-points and a cutoff of 540 eV", "doubts": ["Some of these results are doubtful; see the notes after them."], "not_searched": ["The products of scission of its Ru–EtCp bond didn't keep their bonds as DFT relaxed them.", "The products of an attack at the O that anchors the inhibitor, with a ligand going to the face's Cu didn't keep their bonds as DFT relaxed them."], "whole_molecule": {"held_by": "no bond or hydrogen bond, going by distances", "shortest_distances_Å": {"its H to the face's Cu": 2.82}, "height_of_its_Ru_above_the_undisturbed_layer's_highest_heavy_atom_Å": 0.9, "bader_charge_of_the_bound_molecule_e": -0.06, "binding_energy_eV": {"r²SCAN+rVV10": -1.04, "rev-vdW-DF2": -0.78, "optB88-vdW": -1.12, "spread": "0.34 eV (33%)"}, "vibrations": "estimated", "desorption": {"log10_prefactor_per_second_at_250_C": 18.2, "log10_rate_constant_per_second": {"r²SCAN+rVV10": [7.2, 9.3, 10.8], "rev-vdW-DF2": [10.3, 11.8, 12.8], "optB88-vdW": [6.3, 8.6, 10.1], "spread": [4.0, 3.2, 2.7]}}}, "fastest_reaction_by_r²SCAN+rVV10_at_250_C": {"equation": "Ru(EtCp)₂ → C₁₄H₁₇Ru* + H*, by C–H scission", "doubts": ["Some of these results are doubtful; see the notes after them."], "sort": "scission of one of its C–H bonds", "lengths_at_its_top_Å": {"C–H, parting": 1.69}, "reaction_energy_eV": {"rev-vdW-DF2": 0.75, "optB88-vdW": 0.41}, "vibrations": "estimated", "log10_prefactor_per_second_at_250_C": 13.3, "notes_on_the_results": {"doubts": ["By r²SCAN+rVV10 at 250 °C its H could return within a second, so its rate holds only if that H is carried off.", "The search moved inhibitors by up to 2.5 Å across the face, and the energies include that. No barrier to those moves was calculated, so the layer may block more than this shows."]}}, "notes_on_the_results": {"doubts": ["The search moved inhibitors by up to 2.5 Å across the face, and the energies include that. No barrier to those moves was calculated, so the layer may block more than this shows."]}}, "SiOCH": "It wasn't calculated, since this layer isn't shown to stay at any of these temperatures, by any of the methods."}, "comparison": {"about": "These are calculated steps on ideal slabs, and no forecast of whether or where a film grows, even where the methods agree. A rule that we built on such steps called 22 of 50 published cases of selective deposition rightly (44%), where always saying “no selectivity” gets 25. What follows comes from the same states as the rates above. The precursor's uptake is how often an empty site gains it for at least a second. Where the bound molecule stays that long, every collision is assumed to count, less any that a calculated saddle before that state turns back. Otherwise it's the collisions times the chance of its likeliest reaction that leaves its central atom there. It has a range where a product can fall back or carry that atom off, or where the whole molecule, if it ignored its neighbours, would fill most sites but leaves within a second, as the further step that uses that state up takes a second or no time. Where r²SCAN+rVV10 has a by-product leave within that second, its calculated exit is the further step, and gives no range. By our own criterion the inhibitor stays where a lone molecule takes the layer's form within 100 s at 100 Pa, and then can't return to the gas within a second. A form that loses an H to a metal, or an acidic one to a bare metallic nitride's N or a metal's adsorbed O (whose hop to the metal is assumed), stays instead unless it's over 0.2 eV uphill in free energy, with that H adsorbed or gone as H₂ at 0.1 Pa, and always where we lack the H's energy. The layer is then taken to be complete, unless heat removes one of its molecules, or takes one over the top of a scission on a metal (other than a β hydrogen's), within a second, which may only thin it, and the precursor then has no rate. Nor has it where a form that wouldn't last crosses such a top, or loses one of two fragments other than H, sooner than it returns to the gas. Otherwise, where no form stays the surface is taken to be clean, though a few molecules may still break there, and where only another form does, whose layer wasn't calculated, the precursor has no rate. A layer is full by our own cut-off on what a further molecule gains, and a missing molecule's site is as it was before the inhibitor came. Further bonds, cross-links and reactions of a molecule's leftover ligands are left out, and only a few sorts of loss were searched. A form that has given off a by-product is assumed not to return, though on a hydroxylated oxide it might, by taking a neighbouring OH's proton.", "the_inhibitor's_fate": {"Cu(111)": {"note": "These leave out its decomposition, which has no calculated rate.", "r²SCAN+rVV10": ["stays unless it decomposes", "stays unless it decomposes", "stays unless it decomposes"], "rev-vdW-DF2": ["doesn't stay", "doesn't stay", "doesn't stay"], "optB88-vdW": ["reacts too slowly to stay", "stays only if its by-product can't return", "doesn't stay"]}, "SiOCH": {"r²SCAN+rVV10": ["reacts too slowly to stay", "reacts too slowly to stay", "reacts too slowly to stay"], "rev-vdW-DF2": ["reacts too slowly to stay", "reacts too slowly to stay", "reacts too slowly to stay"], "optB88-vdW": ["reacts too slowly to stay", "reacts too slowly to stay", "reacts too slowly to stay"], "HSE06-D3(BJ)": ["reacts too slowly to stay", "reacts too slowly to stay", "reacts too slowly to stay"], "ωB97M-V": ["reacts too slowly to stay", "reacts too slowly to stay", "reacts too slowly to stay"]}}, "log10_of_the_precursor's_uptake_on_Cu(111)_over_that_on_SiOCH": {"without the inhibitor": {"r²SCAN+rVV10": ["16.4 to 22.8", 15.8, 12.6], "rev-vdW-DF2": ["12.1 to 15.0", 11.2, 8.9], "optB88-vdW": ["9.4 to 18.1", 9.8, 7.6], "spread": [7.8, 6.0, 5.0]}}, "at_250_C": {"the inhibitor": "By r²SCAN+rVV10, on Cu(111) the inhibitor stays unless it decomposes, and on SiOCH it reacts too slowly to stay. On Cu(111) the layer's form lasts only if the H that it loses is carried off. On Cu(111) H₂ removes a better-held molecule of the layer in about 10^1 s (C₅H₇O₂* + H₂ → Hacac + H*, +0.6 eV). What that leaves can differ from the calculated gap. On Cu(111) no rate is given for the layer's loss by heat. On SiOCH the inhibitor would react in about 10^4.7 s, so a longer dose or a slightly lower barrier would leave some of it. On SiOCH the inhibitor's own barrier is rough, as its top is no saddle. By rev-vdW-DF2, on Cu(111) it doesn't stay.", "without the inhibitor": "By r²SCAN+rVV10, on Cu(111) the precursor is taken up by reacting (Ru(EtCp)₂ → C₁₄H₁₇Ru* + H*, by C–H scission), at about 10^1 s⁻¹. On Cu(111) that holds only if the H that it loses doesn't return. On SiOCH the precursor is taken up by reacting (O–H* + Ru(EtCp)₂ → O–Ru(EtCp)* + EtCpH), at under 10^-10 s⁻¹. On SiOCH part of that reaction's way has no calculated top, so the rate may be too high. Its calculated uptake is at least tenfold faster on Cu(111) by all 3 methods."}}, "run_times": {"about": "Measured hours of all the calculations that this pair draws on, most of which other records share. A card is a GPU.", "programs": ["dft", "dft", "PET-MAD-S 1.6.0", "dft-python", "simple-dftd3 1.7"], "r²SCAN+rVV10": {"core_hours": 1479.53, "card_hours": 0.04}, "rev-vdW-DF2": {"core_hours": 124.19}, "optB88-vdW": {"core_hours": 140.13}, "HSE06-D3(BJ)": {"core_hours": 3.81, "card_hours": 0.08}, "ωB97M-V": {"core_hours": 13.32, "card_hours": 0.19}, "searches, and other runs": {"core_hours": 532.84, "card_hours": 0.23}}}